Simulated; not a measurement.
{"formula": "Co2TiO4", "space_group": "Imma", "property": "band gap and magnetic moments under pressure", "method": {"name": "r²SCAN+U (U = 2.3 eV on Co and 1.4 eV on Ti), from cells of slightly less and more volume with the shape and atoms relaxed, at 0 K", "program": "dft", "known_error": "In our tests of r²SCAN on nine mostly stiff crystals without moments, the gap's dE/d ln V was on average 1.0 eV from the measured one and its dE/dP 7 meV per GPa, though a soft crystal's error per GPa can be many times that, and those tests say nothing of a magnet's slopes."}, "notes": ["The remaining notes are on the crystal's structure and ground state.", "In our tests on oxides, the gap in r²SCAN with a U missed measured ones by 0.5 eV on average, and was about as often too wide as too narrow.", "r²SCAN+U can choose the wrong magnetic order, or give one to a crystal that really has none."], "caution": "The crystal's structure or ground state is in some doubt; see the notes after the results.", "structure": {"cell": {"a": 5.912, "b": 5.987, "c": 8.576}, "sites": [["Co", "4c", 0.25, 0.25, 0.25], ["Co", "4e", 0, 0.25, 0.6365], ["Ti", "4a", 0, 0, 0], ["O", "8h", 0, 0.012, 0.2269], ["O", "8i", 0.2228, 0.25, 0.9991]], "relaxed_in": "r²SCAN+U (U = 2.3 eV on Co and 1.4 eV on Ti)", "starting_structure": "a calculated one from the Materials Project"}, "values": {"gap_slope_with_pressure_meV_per_GPa": -18.3, "gap_slope_with_log_volume_eV": 3.2, "least_direct_gap_slope_with_log_volume_eV": 2.86, "log_moment_slope_with_log_volume": 0.11, "hydrostatic_bulk_modulus_GPa": 174}, "measured": ["Measured on Ti(CoO2)2 (alloy, Fd-3m): bulk modulus 175 GPa (high-pressure XRD).", "Measured on Ti(CoO2)2 (alloy, Fd-3m): bulk modulus 162 GPa (ultrasonic pulse echo)."], "ground_state": {"method": "r²SCAN+U", "program": "dft", "energy_above_hull_meV_per_atom": 15, "band_gap_eV": 1.26, "magnetic_order": "ferrimagnetic"}, "notes_on_the_results": {"notes": ["With 2% less and more volume (steps of 0.02 in ln V), and the shape and atoms relaxed, in the same magnetic order, the pressure changes by +3.64 and −3.34 GPa, which is a bulk modulus of 174 GPa. Each 1% of volume changes a by 0.38%, b by 0.27% and c by 0.35%.", "The r²SCAN+U gap changes by −65 meV when squeezed and by +63 meV when stretched, so dE/d ln V is 3.20 eV and dE/dP is −18.3 meV per GPa.", "The least direct gap changes by −57 meV when squeezed and by +57 meV when stretched, so its dE/d ln V is 2.86 eV and its dE/dP is −16.4 meV per GPa.", "The integral of the spin density's size, which is 0.82 μB per atom, changes by −0.24% when squeezed and by +0.22% when stretched, so d ln m/d ln V is 0.11.", "The remaining notes are on the crystal's structure and ground state.", "The crystal lies 15 meV per atom above another structure of this formula, one built by analogy with a form of Mn₂TiO₄, in space group P4_322.", "In rougher runs, whose k-points may differ, another magnetic order has nearly the lowest one's energy, and a gap in r²SCAN+U that is about 0.4 eV wider."]}, "run_times": {"this_property": ["r²SCAN+U relaxation in a fixed cell, 6 runs (14 atoms, 245 k-points, spin-polarised): from 16 s (1 step) to 2.4 min (3 steps) on 16 vCPUs (AMD EPYC), summing to 4.5 min.", "r²SCAN+U single point with band energies, 3 runs (14 atoms, 245 k-points, bands at 57 k-points, spin-polarised): 13 to 16 s each on 16 vCPUs (AMD EPYC), summing to 44 s.", "Together these used 84 vCPU-minutes."]}}